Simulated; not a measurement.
{"series": "Core levels after adsorption of the methylaluminium chlorides on amorphous Al₂O₃ with 7.2 OH per nm²", "what_changes": "the number of Cl", "about": "These values are gathered from the members' own records, and the series may have further members that aren't given here. A pair of members is compared in the methods that have both. The methods disagree on it if two put it in opposite orders, each by more than any stated margin, and it's otherwise too close to tell if one is within that margin. Signs are counted likewise. A percentage is null where the mean size is within the margin. Agreement between methods doesn't show that they're right.", "quantities": [{"quantity": "Al 2p3/2 binding energy from the clean face's vacuum level, in eV", "methods_and_checks": ["Plane-wave PAW DFT in VASP 6.6.1, as the difference of total energies with and without a core hole, corrected on a surface for the hole's periodic images. Each functional takes the same structure, which r²SCAN+rVV10 in our DFT code relaxed, mostly from a learned potential's proposal. Each element's binding energies are tied to one measured line, so the functionals' agreement on their size shows little, and it's their changes between members that test them. The runs have a frozen core, and on our test molecules r²SCAN's 2p shifts of Al, Si, P and S were on average 6 to 7% larger than all-electron PySCF's, by up to 0.6 eV, and some metals' were off by as large a share or more. A small shift whose initial- and final-state parts nearly cancel can be off by a larger one. A member with unlike atoms of an element gives the sort that its note names. Unless the quantity names an element, that atom can be of another element from one member to the next, as the one that binds comes first. Outside metals each face has its own zero, its vacuum level, so a change of binding energy between faces includes that of their potentials, and spectra wouldn't show it as it stands. Members can differ in their site and coverage, and their own records have the known errors."], "members": [{"member": "AlMe3", "note": "2p3/2 of Al in AlMe3, bonded to 3 C, and to O of the surface; its sort is unchecked against measurements", "r²SCAN": 77.0, "HSE06": 76.92, "PBEsol": 76.91}, {"member": "AlMe2Cl", "note": "2p3/2 of Al in AlMe2Cl, bonded to 2 C and Cl, and to O of the surface; its sort is unchecked against measurements", "r²SCAN": 78.47, "HSE06": 78.41, "PBEsol": 78.32}, {"member": "AlMeCl2", "note": "2p3/2 of Al in AlMeCl2, bonded to C and 2 Cl, and to O of the surface; its sort is unchecked against measurements", "r²SCAN": 79.55, "HSE06": 79.51, "PBEsol": 79.35}, {"member": "AlCl3", "note": "2p3/2 of Al in AlCl3, bonded to 3 Cl, and to O of the surface; its sort is unchecked against measurements", "r²SCAN": 80.04, "HSE06": 79.99, "PBEsol": 79.75}], "agreement": {"margin": 0.1, "all methods": {"on_each_member's_sign": {"agree": 4, "disagree": 0}, "on_each_pair's_order": {"agree": 6, "disagree": 0}}, "HSE06 against r²SCAN": {"on_each_member's_sign": {"agree": 4, "disagree": 0}, "on_each_pair's_order": {"agree": 6, "disagree": 0}, "mean_difference": -0.0575, "mean_absolute_difference_as_percent_of_the_mean_size": 0.1, "mean_absolute_difference_in_changes_between_members_as_percent_of_their_mean_size": 1.3}, "PBEsol against r²SCAN": {"on_each_member's_sign": {"agree": 4, "disagree": 0}, "on_each_pair's_order": {"agree": 6, "disagree": 0}, "mean_difference": -0.183, "mean_absolute_difference_as_percent_of_the_mean_size": 0.2, "mean_absolute_difference_in_changes_between_members_as_percent_of_their_mean_size": 6.4}}}, {"quantity": "shift of the named atom's line from the free molecule's, in eV", "methods_and_checks": ["Plane-wave PAW DFT in VASP 6.6.1, as the difference of total energies with and without a core hole, corrected on a surface for the hole's periodic images. Each functional takes the same structure, which r²SCAN+rVV10 in our DFT code relaxed, mostly from a learned potential's proposal. Each element's binding energies are tied to one measured line, so the functionals' agreement on their size shows little, and it's their changes between members that test them. The runs have a frozen core, and on our test molecules r²SCAN's 2p shifts of Al, Si, P and S were on average 6 to 7% larger than all-electron PySCF's, by up to 0.6 eV, and some metals' were off by as large a share or more. A small shift whose initial- and final-state parts nearly cancel can be off by a larger one. A member with unlike atoms of an element gives the sort that its note names. Unless the quantity names an element, that atom can be of another element from one member to the next, as the one that binds comes first. Outside metals each face has its own zero, its vacuum level, so a change of binding energy between faces includes that of their potentials, and spectra wouldn't show it as it stands. Members can differ in their site and coverage, and their own records have the known errors."], "members": [{"member": "AlMe3", "note": "2p3/2 of Al in AlMe3, bonded to 3 C, and to O of the surface; counted from free AlMe3's Al bonded to 3 C; its sort is unchecked against measurements", "r²SCAN": -2.34, "HSE06": -2.38, "PBEsol": -2.41}, {"member": "AlMe2Cl", "note": "2p3/2 of Al in AlMe2Cl, bonded to 2 C and Cl, and to O of the surface; counted from free AlMe2Cl's Al bonded to 2 C and Cl; its sort is unchecked against measurements", "r²SCAN": -1.99, "HSE06": -2.02, "PBEsol": -2.05}, {"member": "AlMeCl2", "note": "2p3/2 of Al in AlMeCl2, bonded to C and 2 Cl, and to O of the surface; counted from free AlMeCl2's Al bonded to C and 2 Cl; its sort is unchecked against measurements", "r²SCAN": -1.99, "HSE06": -2.03, "PBEsol": -2.04}, {"member": "AlCl3", "note": "2p3/2 of Al in AlCl3, bonded to 3 Cl, and to O of the surface; counted from free AlCl3's Al bonded to 3 Cl; its sort is unchecked against measurements", "r²SCAN": -2.6, "HSE06": -2.64, "PBEsol": -2.66}], "agreement": {"margin": 0.1, "all methods": {"on_each_member's_sign": {"agree": 4, "disagree": 0}, "on_each_pair's_order": {"agree": 5, "disagree": 0, "too_close_to_tell": 1}}, "HSE06 against r²SCAN": {"on_each_member's_sign": {"agree": 4, "disagree": 0}, "on_each_pair's_order": {"agree": 5, "disagree": 0, "too_close_to_tell": 1}, "mean_difference": -0.0375, "mean_absolute_difference_as_percent_of_the_mean_size": 1.7, "mean_absolute_difference_in_changes_between_members_as_percent_of_their_mean_size": 1.4}, "PBEsol against r²SCAN": {"on_each_member's_sign": {"agree": 4, "disagree": 0}, "on_each_pair's_order": {"agree": 5, "disagree": 0, "too_close_to_tell": 1}, "mean_difference": -0.06, "mean_absolute_difference_as_percent_of_the_mean_size": 2.7, "mean_absolute_difference_in_changes_between_members_as_percent_of_their_mean_size": 2.8}}}, {"quantity": "C 1s binding energy from the clean face's vacuum level, in eV", "methods_and_checks": ["Plane-wave PAW DFT in VASP 6.6.1, as the difference of total energies with and without a core hole, corrected on a surface for the hole's periodic images. Each functional takes the same structure, which r²SCAN+rVV10 in our DFT code relaxed, mostly from a learned potential's proposal. Each element's binding energies are tied to one measured line, so the functionals' agreement on their size shows little, and it's their changes between members that test them. The runs have a frozen core, and on our test molecules r²SCAN's 2p shifts of Al, Si, P and S were on average 6 to 7% larger than all-electron PySCF's, by up to 0.6 eV, and some metals' were off by as large a share or more. A small shift whose initial- and final-state parts nearly cancel can be off by a larger one. A member with unlike atoms of an element gives the sort that its note names. Unless the quantity names an element, that atom can be of another element from one member to the next, as the one that binds comes first. Outside metals each face has its own zero, its vacuum level, so a change of binding energy between faces includes that of their potentials, and spectra wouldn't show it as it stands. Members can differ in their site and coverage, and their own records have the known errors."], "members": [{"member": "AlMe3", "note": "1s of C in AlMe3, bonded to 3 H and Al; its sort is unchecked against measurements", "r²SCAN": 287.87, "HSE06": 287.89, "PBEsol": 287.93}, {"member": "AlMe2Cl", "note": "1s of C in AlMe2Cl, bonded to 3 H and Al; its sort is unchecked against measurements", "r²SCAN": 288.45, "HSE06": 288.5, "PBEsol": 288.52}, {"member": "AlMeCl2", "note": "1s of C in AlMeCl2, bonded to 3 H and Al; its sort is unchecked against measurements", "r²SCAN": 288.73, "HSE06": 288.78, "PBEsol": 288.81}], "agreement": {"margin": 0.1, "all methods": {"on_each_member's_sign": {"agree": 3, "disagree": 0}, "on_each_pair's_order": {"agree": 3, "disagree": 0}}, "HSE06 against r²SCAN": {"on_each_member's_sign": {"agree": 3, "disagree": 0}, "on_each_pair's_order": {"agree": 3, "disagree": 0}, "mean_difference": 0.04, "mean_absolute_difference_as_percent_of_the_mean_size": 0.0, "mean_absolute_difference_in_changes_between_members_as_percent_of_their_mean_size": 3.5}, "PBEsol against r²SCAN": {"on_each_member's_sign": {"agree": 3, "disagree": 0}, "on_each_pair's_order": {"agree": 3, "disagree": 0}, "mean_difference": 0.07, "mean_absolute_difference_as_percent_of_the_mean_size": 0.0, "mean_absolute_difference_in_changes_between_members_as_percent_of_their_mean_size": 2.3}}}, {"quantity": "shift from the substrate's own line, of a surface atom that the species has changed, in eV", "methods_and_checks": ["Plane-wave PAW DFT in VASP 6.6.1, as the difference of total energies with and without a core hole, corrected on a surface for the hole's periodic images. Each functional takes the same structure, which r²SCAN+rVV10 in our DFT code relaxed, mostly from a learned potential's proposal. Each element's binding energies are tied to one measured line, so the functionals' agreement on their size shows little, and it's their changes between members that test them. The runs have a frozen core, and on our test molecules r²SCAN's 2p shifts of Al, Si, P and S were on average 6 to 7% larger than all-electron PySCF's, by up to 0.6 eV, and some metals' were off by as large a share or more. A small shift whose initial- and final-state parts nearly cancel can be off by a larger one. A member with unlike atoms of an element gives the sort that its note names. Unless the quantity names an element, that atom can be of another element from one member to the next, as the one that binds comes first. Outside metals each face has its own zero, its vacuum level, so a change of binding energy between faces includes that of their potentials, and spectra wouldn't show it as it stands. Members can differ in their site and coverage, and their own records have the known errors."], "members": [{"member": "AlMe3", "note": "1s of surface O bonded to H and Al, and to Al of the species; its sort is unchecked against measurements", "r²SCAN": 1.6, "HSE06": 1.58, "PBEsol": 1.51}, {"member": "AlMe2Cl", "note": "1s of surface O bonded to H and Al, and to Al of the species; its sort is unchecked against measurements", "r²SCAN": 2.09, "HSE06": 2.08, "PBEsol": 1.98}, {"member": "AlMeCl2", "note": "1s of surface O bonded to H and Al, and to Al of the species; its sort is unchecked against measurements", "r²SCAN": 2.15, "HSE06": 2.14, "PBEsol": 2.06}, {"member": "AlCl3", "note": "1s of surface O bonded to H and Al, and to Al of the species; its sort is unchecked against measurements", "r²SCAN": 2.37, "HSE06": 2.37, "PBEsol": 2.25}], "agreement": {"margin": 0.1, "all methods": {"on_each_member's_sign": {"agree": 4, "disagree": 0}, "on_each_pair's_order": {"agree": 5, "disagree": 0, "too_close_to_tell": 1}}, "HSE06 against r²SCAN": {"on_each_member's_sign": {"agree": 4, "disagree": 0}, "on_each_pair's_order": {"agree": 5, "disagree": 0, "too_close_to_tell": 1}, "mean_difference": -0.01, "mean_absolute_difference_as_percent_of_the_mean_size": 0.5, "mean_absolute_difference_in_changes_between_members_as_percent_of_their_mean_size": 2.5}, "PBEsol against r²SCAN": {"on_each_member's_sign": {"agree": 4, "disagree": 0}, "on_each_pair's_order": {"agree": 5, "disagree": 0, "too_close_to_tell": 1}, "mean_difference": -0.102, "mean_absolute_difference_as_percent_of_the_mean_size": 5.0, "mean_absolute_difference_in_changes_between_members_as_percent_of_their_mean_size": 4.6}}}, {"quantity": "Cl 2p3/2 binding energy from the clean face's vacuum level, in eV", "methods_and_checks": ["Plane-wave PAW DFT in VASP 6.6.1, as the difference of total energies with and without a core hole, corrected on a surface for the hole's periodic images. Each functional takes the same structure, which r²SCAN+rVV10 in our DFT code relaxed, mostly from a learned potential's proposal. Each element's binding energies are tied to one measured line, so the functionals' agreement on their size shows little, and it's their changes between members that test them. The runs have a frozen core, and on our test molecules r²SCAN's 2p shifts of Al, Si, P and S were on average 6 to 7% larger than all-electron PySCF's, by up to 0.6 eV, and some metals' were off by as large a share or more. A small shift whose initial- and final-state parts nearly cancel can be off by a larger one. A member with unlike atoms of an element gives the sort that its note names. Unless the quantity names an element, that atom can be of another element from one member to the next, as the one that binds comes first. Outside metals each face has its own zero, its vacuum level, so a change of binding energy between faces includes that of their potentials, and spectra wouldn't show it as it stands. Members can differ in their site and coverage, and their own records have the known errors."], "members": [{"member": "AlMe2Cl", "note": "2p3/2 of Cl in AlMe2Cl, bonded to Al; its sort is unchecked against measurements", "r²SCAN": 203.98, "HSE06": 203.93, "PBEsol": 203.95}, {"member": "AlMeCl2", "note": "2p3/2 of Cl in AlMeCl2, bonded to Al; its sort is unchecked against measurements", "r²SCAN": 204.37, "HSE06": 204.34, "PBEsol": 204.36}, {"member": "AlCl3", "note": "2p3/2 of Cl in AlCl3, bonded to Al; its sort is unchecked against measurements", "r²SCAN": 204.25, "HSE06": 204.23, "PBEsol": 204.22}], "agreement": {"margin": 0.1, "all methods": {"on_each_member's_sign": {"agree": 3, "disagree": 0}, "on_each_pair's_order": {"agree": 3, "disagree": 0}}, "HSE06 against r²SCAN": {"on_each_member's_sign": {"agree": 3, "disagree": 0}, "on_each_pair's_order": {"agree": 3, "disagree": 0}, "mean_difference": -0.0333, "mean_absolute_difference_as_percent_of_the_mean_size": 0.0, "mean_absolute_difference_in_changes_between_members_as_percent_of_their_mean_size": 7.7}, "PBEsol against r²SCAN": {"on_each_member's_sign": {"agree": 3, "disagree": 0}, "on_each_pair's_order": {"agree": 3, "disagree": 0}, "mean_difference": -0.0233, "mean_absolute_difference_as_percent_of_the_mean_size": 0.0, "mean_absolute_difference_in_changes_between_members_as_percent_of_their_mean_size": 5.1}}}]}